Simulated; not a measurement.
{"material": "amorphous BInO₃ on 4H-SiC", "family": "amorphous insulators on GaN and silicon carbide", "design": {"channel": "4H-SiC", "host": "B", "guest": "In", "share": 0.5, "nitrogen": 0}, "what": "one periodic stack of amorphous BInO₃ and 4H-SiC(0001), with two interfaces", "formula": "In23B23C120H24O81Si120", "method": "Quenched from the melt with the learned potential PET-MAD, and partly relaxed in r²SCAN with the channel's inner planes held. The barriers use this stack's line-up, HSE06 edges for the channel, and dielectric-dependent PBE0 edges for the vibrating glass. The channel is two mirrored halves, whose backs are capped with hydrogen and face each other across a gap.", "check_against_measurements": {"summary": "Barriers for holes were compared with 18 photoemission values from three groups, mostly of simple oxides on GaN. A change of insulator within one group's values was 0.63 eV off, against 1.03 eV for predicting no change, but among the metal oxides alone it was hardly better than predicting no change. Barriers for electrons failed the same check (1.6 eV off, no better than no change), and oxynitrides, the interface's own dipole and the other properties are unchecked.", "properties": {"barrier for holes": {"bar": "missed, with an error in a change of 0.63 eV, where 0.5 was allowed and predicting no change gives 1.03", "least_change_taken_as_resolved": "0.65 eV"}}, "failed": {"barrier for electrons": "an error in a change of 1.63 eV, against a bar of 0.50 and 1.60 for predicting no change"}}, "known_limit": "Against 12 measured cases on GaN and SiC, ten of this method's conduction edges were within about 0.8 eV, as often high as low. MgO's was about 3 eV too low, and that of an oxide of Al and Ti 1.5 eV too high. So a change in the barrier for electrons between insulators was no better than predicting none.", "caveats": ["By our own rule, a cell is partly crystallised if its cations' strongest Bragg peak is over half a perfect crystal's. Glassy ones have 0.15 to 0.4 of it, and some lie between.", "The hybrid's gaps of these glasses can miss those of real films by about 2 eV either way. Silica's is 9.9 eV against a measured 8.9 (Afanas'ev and Stesmans, 2000), and MgO's barriers on GaN are 2.3 eV for holes and 0.1 for electrons, against a measured 1.2 and 2.8 (Supardan and colleagues, 2019)."], "quench_ps": 14.1, "partly_crystallised": false, "strongest_bragg_peak_of_the_cations": 0.154, "barriers_ev": {"electrons": -1.407, "holes": 3.157}, "r2scan_gap_at_one_k_point_ev": 1.144, "largest_force_left_ev_angstrom": 0.204, "structure_from_learned_potential": {"lattice_angstrom": [[9.228, 5.328, 0.0], [-9.228, 5.328, 0.0], [0.0, 0.0, 45.623]], "sites_fractional": [["Si", 0.9978, 0.5008, 0.6014], ["Si", 0.1637, 0.8322, 0.6009], ["Si", 0.9991, 0.0008, 0.6019], ["Si", 0.1596, 0.3302, 0.601], ["Si", 0.3304, 0.6671, 0.6005], ["Si", 0.3325, 0.1729, 0.5999], ["Si", 0.4972, 0.5031, 0.6014], ["Si", 0.6643, 0.8347, 0.6003], ["Si", 0.4967, 0.0049, 0.6008], ["Si", 0.6681, 0.3448, 0.6002], ["Si", 0.83, 0.6646, 0.6003], ["Si", 0.828, 0.1684, 0.6004], ["C", 0.165, 0.6669, 0.5869], ["C", 0.3305, 0.0024, 0.587], ["C", 0.163, 0.1662, 0.5864], ["C", 0.3288, 0.4997, 0.5872], ["C", 0.4978, 0.8368, 0.5874], ["C", 0.4993, 0.3379, 0.5864], ["C", 0.6645, 0.6688, 0.5869], ["C", 0.8322, 0.0023, 0.5877], ["C", 0.6635, 0.1717, 0.5875], ["C", 0.8349, 0.5032, 0.5856], ["C", 0.9968, 0.8337, 0.5875], ["C", 0.9955, 0.333, 0.587], ["Si", 0.1661, 0.6663, 0.5457], ["Si", 0.3328, 0.0004, 0.5457], ["Si", 0.1658, 0.1663, 0.5456], ["Si", 0.3323, 0.4996, 0.5459], ["Si", 0.4994, 0.8338, 0.5457], ["Si", 0.4999, 0.3343, 0.5455], ["Si", 0.6662, 0.6668, 0.5457], ["Si", 0.8338, 0.0005, 0.5459], ["Si", 0.6661, 0.1679, 0.5457], ["Si", 0.8339, 0.5006, 0.5452], ["Si", 0.9994, 0.8335, 0.546], ["Si", 0.9992, 0.3333, 0.5458], ["C", 0.1667, 0.5, 0.5318], ["C", 0.3333, 0.8333, 0.5318], ["C", 0.1667, 1.0, 0.5318], ["C", 0.3333, 0.3333, 0.5318], ["C", 0.5, 0.6667, 0.5318], ["C", 0.5, 0.1667, 0.5318], ["C", 0.6667, 0.5, 0.5318], ["C", 0.8333, 0.8333, 0.5318], ["C", 0.6667, 1.0, 0.5318], ["C", 0.8333, 0.3333, 0.5318], ["C", 0.0, 0.6667, 0.5318], ["C", 0.0, 0.1667, 0.5318], ["Si", 0.1667, 0.5, 0.4903], ["Si", 0.3333, 0.8333, 0.4903], ["Si", 0.1667, 1.0, 0.4903], ["Si", 0.3333, 0.3333, 0.4903], ["Si", 0.5, 0.6667, 0.4903], ["Si", 0.5, 0.1667, 0.4903], ["Si", 0.6667, 0.5, 0.4903], ["Si", 0.8333, 0.8333, 0.4903], ["Si", 0.6667, 1.0, 0.4903], ["Si", 0.8333, 0.3333, 0.4903], ["Si", 0.0, 0.6667, 0.4903], ["Si", 0.0, 0.1667, 0.4903], ["C", 0.1667, 0.6667, 0.4765], ["C", 0.3333, 0.0, 0.4765], ["C", 0.1667, 0.1667, 0.4765], ["C", 0.3333, 0.5, 0.4765], ["C", 0.5, 0.8333, 0.4765], ["C", 0.5, 0.3333, 0.4765], ["C", 0.6667, 0.6667, 0.4765], ["C", 0.8333, 0.0, 0.4765], ["C", 0.6667, 0.1667, 0.4765], ["C", 0.8333, 0.5, 0.4765], ["C", 0.0, 0.8333, 0.4765], ["C", 0.0, 0.3333, 0.4765], ["Si", 0.1667, 0.6667, 0.4351], ["Si", 0.3333, 0.0, 0.4351], ["Si", 0.1667, 0.1667, 0.4351], ["Si", 0.3333, 0.5, 0.4351], ["Si", 0.5, 0.8333, 0.4351], ["Si", 0.5, 0.3333, 0.4351], ["Si", 0.6667, 0.6667, 0.4351], ["Si", 0.8333, 0.0, 0.4351], ["Si", 0.6667, 0.1667, 0.4351], ["Si", 0.8333, 0.5, 0.4351], ["Si", 0.0, 0.8333, 0.4351], ["Si", 0.0, 0.3333, 0.4351], ["C", 1.0, 0.5, 0.4214], ["C", 0.1667, 0.8333, 0.4214], ["C", 0.0, 0.0, 0.4214], ["C", 0.1667, 0.3333, 0.4214], ["C", 0.3333, 0.6667, 0.4214], ["C", 0.3333, 0.1667, 0.4214], ["C", 0.5, 0.5, 0.4214], ["C", 0.6667, 0.8333, 0.4214], ["C", 0.5, 1.0, 0.4214], ["C", 0.6667, 0.3333, 0.4214], ["C", 0.8333, 0.6667, 0.4214], ["C", 0.8333, 0.1667, 0.4214], ["Si", 1.0, 0.5, 0.3799], ["Si", 0.1667, 0.8333, 0.3799], ["Si", 0.0, 0.0, 0.3799], ["Si", 0.1667, 0.3333, 0.3799], ["Si", 0.3333, 0.6667, 0.3799], ["Si", 0.3333, 0.1667, 0.3799], ["Si", 0.5, 0.5, 0.3799], ["Si", 0.6667, 0.8333, 0.3799], ["Si", 0.5, 1.0, 0.3799], ["Si", 0.6667, 0.3333, 0.3799], ["Si", 0.8333, 0.6667, 0.3799], ["Si", 0.8333, 0.1667, 0.3799], ["C", 0.1667, 0.6667, 0.3661], ["C", 0.3333, 0.0, 0.3661], ["C", 0.1667, 0.1667, 0.3661], ["C", 0.3333, 0.5, 0.3661], ["C", 0.5, 0.8333, 0.3661], ["C", 0.5, 0.3333, 0.3661], ["C", 0.6667, 0.6667, 0.3661], ["C", 0.8333, 0.0, 0.3661], ["C", 0.6667, 0.1667, 0.3661], ["C", 0.8333, 0.5, 0.3661], ["C", 0.0, 0.8333, 0.3661], ["C", 0.0, 0.3333, 0.3661], ["H", 0.1667, 0.6667, 0.3426], ["H", 0.3333, 0.0, 0.3426], ["H", 0.1667, 0.1667, 0.3426], ["H", 0.3333, 0.5, 0.3426], ["H", 0.5, 0.8333, 0.3426], ["H", 0.5, 0.3333, 0.3426], ["H", 0.6667, 0.6667, 0.3426], ["H", 0.8333, 0.0, 0.3426], ["H", 0.6667, 0.1667, 0.3426], ["H", 0.8333, 0.5, 0.3426], ["H", 0.0, 0.8333, 0.3426], ["H", 0.0, 0.3333, 0.3426], ["Si", 0.9994, 0.5018, 1.0], ["Si", 0.1709, 0.838, 0.9974], ["Si", 0.0036, 0.004, 0.0001], ["Si", 0.167, 0.3292, 0.9993], ["Si", 0.3292, 0.6645, 0.9986], ["Si", 0.3399, 0.1672, 0.0021], ["Si", 0.5006, 0.5, 0.999], ["Si", 0.6701, 0.8324, 0.9986], ["Si", 0.5024, 0.0052, 0.0017], ["Si", 0.6653, 0.3304, 0.0014], ["Si", 0.8359, 0.6623, 0.9989], ["Si", 0.8332, 0.1668, 0.9989], ["C", 0.1655, 0.6691, 0.0132], ["C", 0.3338, 0.999, 0.0149], ["C", 0.1709, 0.1669, 0.0144], ["C", 0.333, 0.4985, 0.0128], ["C", 0.5008, 0.8334, 0.0123], ["C", 0.5018, 0.3363, 0.0148], ["C", 0.6691, 0.6653, 0.0125], ["C", 0.8354, 0.0009, 0.0134], ["C", 0.67, 0.1678, 0.0153], ["C", 0.8323, 0.4977, 0.0143], ["C", 0.0006, 0.8336, 0.012], ["C", 0.0021, 0.3345, 0.0124], ["Si", 0.1666, 0.6676, 0.0545], ["Si", 0.3328, 0.9991, 0.0555], ["Si", 0.1674, 0.1668, 0.0554], ["Si", 0.3331, 0.4995, 0.0545], ["Si", 0.5001, 0.8333, 0.0544], ["Si", 0.5003, 0.3343, 0.0555], ["Si", 0.6673, 0.6664, 0.0545], ["Si", 0.8334, 0.0001, 0.0547], ["Si", 0.6677, 0.1669, 0.0557], ["Si", 0.833, 0.4996, 0.0553], ["Si", 0.0001, 0.8332, 0.0543], ["Si", 0.0004, 0.3336, 0.0545], ["C", 0.1667, 0.5, 0.0689], ["C", 0.3333, 0.8333, 0.0689], ["C", 0.1667, 1.0, 0.0689], ["C", 0.3333, 0.3333, 0.0689], ["C", 0.5, 0.6667, 0.0689], ["C", 0.5, 0.1667, 0.0689], ["C", 0.6667, 0.5, 0.0689], ["C", 0.8333, 0.8333, 0.0689], ["C", 0.6667, 1.0, 0.0689], ["C", 0.8333, 0.3333, 0.0689], ["C", 0.0, 0.6667, 0.0689], ["C", 0.0, 0.1667, 0.0689], ["Si", 0.1667, 0.5, 0.1104], ["Si", 0.3333, 0.8333, 0.1104], ["Si", 0.1667, 1.0, 0.1104], ["Si", 0.3333, 0.3333, 0.1104], ["Si", 0.5, 0.6667, 0.1104], ["Si", 0.5, 0.1667, 0.1104], ["Si", 0.6667, 0.5, 0.1104], ["Si", 0.8333, 0.8333, 0.1104], ["Si", 0.6667, 1.0, 0.1104], ["Si", 0.8333, 0.3333, 0.1104], ["Si", 0.0, 0.6667, 0.1104], ["Si", 0.0, 0.1667, 0.1104], ["C", 0.1667, 0.6667, 0.1242], ["C", 0.3333, 0.0, 0.1242], ["C", 0.1667, 0.1667, 0.1242], ["C", 0.3333, 0.5, 0.1242], ["C", 0.5, 0.8333, 0.1242], ["C", 0.5, 0.3333, 0.1242], ["C", 0.6667, 0.6667, 0.1242], ["C", 0.8333, 0.0, 0.1242], ["C", 0.6667, 0.1667, 0.1242], ["C", 0.8333, 0.5, 0.1242], ["C", 0.0, 0.8333, 0.1242], ["C", 0.0, 0.3333, 0.1242], ["Si", 0.1667, 0.6667, 0.1656], ["Si", 0.3333, 0.0, 0.1656], ["Si", 0.1667, 0.1667, 0.1656], ["Si", 0.3333, 0.5, 0.1656], ["Si", 0.5, 0.8333, 0.1656], ["Si", 0.5, 0.3333, 0.1656], ["Si", 0.6667, 0.6667, 0.1656], ["Si", 0.8333, 0.0, 0.1656], ["Si", 0.6667, 0.1667, 0.1656], ["Si", 0.8333, 0.5, 0.1656], ["Si", 0.0, 0.8333, 0.1656], ["Si", 0.0, 0.3333, 0.1656], ["C", 1.0, 0.5, 0.1792], ["C", 0.1667, 0.8333, 0.1792], ["C", 0.0, 0.0, 0.1792], ["C", 0.1667, 0.3333, 0.1792], ["C", 0.3333, 0.6667, 0.1792], ["C", 0.3333, 0.1667, 0.1792], ["C", 0.5, 0.5, 0.1792], ["C", 0.6667, 0.8333, 0.1792], ["C", 0.5, 1.0, 0.1792], ["C", 0.6667, 0.3333, 0.1792], ["C", 0.8333, 0.6667, 0.1792], ["C", 0.8333, 0.1667, 0.1792], ["Si", 1.0, 0.5, 0.2208], ["Si", 0.1667, 0.8333, 0.2208], ["Si", 0.0, 0.0, 0.2208], ["Si", 0.1667, 0.3333, 0.2208], ["Si", 0.3333, 0.6667, 0.2208], ["Si", 0.3333, 0.1667, 0.2208], ["Si", 0.5, 0.5, 0.2208], ["Si", 0.6667, 0.8333, 0.2208], ["Si", 0.5, 1.0, 0.2208], ["Si", 0.6667, 0.3333, 0.2208], ["Si", 0.8333, 0.6667, 0.2208], ["Si", 0.8333, 0.1667, 0.2208], ["C", 0.1667, 0.6667, 0.2346], ["C", 0.3333, 0.0, 0.2346], ["C", 0.1667, 0.1667, 0.2346], ["C", 0.3333, 0.5, 0.2346], ["C", 0.5, 0.8333, 0.2346], ["C", 0.5, 0.3333, 0.2346], ["C", 0.6667, 0.6667, 0.2346], ["C", 0.8333, 0.0, 0.2346], ["C", 0.6667, 0.1667, 0.2346], ["C", 0.8333, 0.5, 0.2346], ["C", 0.0, 0.8333, 0.2346], ["C", 0.0, 0.3333, 0.2346], ["H", 0.1667, 0.6667, 0.258], ["H", 0.3333, 0.0, 0.258], ["H", 0.1667, 0.1667, 0.258], ["H", 0.3333, 0.5, 0.258], ["H", 0.5, 0.8333, 0.258], ["H", 0.5, 0.3333, 0.258], ["H", 0.6667, 0.6667, 0.258], ["H", 0.8333, 0.0, 0.258], ["H", 0.6667, 0.1667, 0.258], ["H", 0.8333, 0.5, 0.258], ["H", 0.0, 0.8333, 0.258], ["H", 0.0, 0.3333, 0.258], ["In", 0.4797, 0.9468, 0.7811], ["O", 0.7958, 0.7702, 0.8119], ["O", 0.2451, 0.7052, 0.6813], ["B", 0.4527, 0.6344, 0.8522], ["O", 0.4518, 0.4359, 0.7023], ["O", 0.6556, 0.1699, 0.6738], ["O", 0.9861, 0.0301, 0.7169], ["O", 0.6643, 0.8379, 0.6359], ["O", 0.7952, 0.8431, 0.8816], ["In", 0.968, 0.1074, 0.6724], ["O", 0.5665, 0.7012, 0.8316], ["O", 0.5672, 0.1468, 0.8656], ["In", 0.9556, 0.474, 0.8831], ["In", 0.4112, 0.1137, 0.7258], ["In", 0.2085, 0.771, 0.7233], ["In", 0.5028, 0.9362, 0.8778], ["O", 0.4762, 0.8718, 0.9206], ["O", 0.8155, 0.64, 0.6358], ["O", 0.6286, 0.5223, 0.816], ["B", 0.7163, 0.35, 0.7445], ["B", 0.8547, 0.2682, 0.7736], ["In", 0.6675, 0.5496, 0.7126], ["In", 0.2013, 0.9947, 0.6611], ["O", 0.2245, 0.2405, 0.8103], ["O", 0.929, 0.0934, 0.8636], ["O", 0.5133, 0.0431, 0.9664], ["In", 0.3301, 0.3626, 0.6624], ["O", 0.5313, 0.0075, 0.8243], ["O", 0.1647, 0.8266, 0.6361], ["O", 0.8459, 0.6373, 0.9629], ["O", 0.1487, 0.6512, 0.8959], ["O", 0.1698, 0.5314, 0.8242], ["O", 0.8993, 0.2571, 0.6825], ["B", 0.4938, 0.5077, 0.9338], ["O", 0.7536, 0.4726, 0.8697], ["O", 0.146, 0.3168, 0.6364], ["O", 0.4965, 0.5078, 0.6366], ["In", 0.6722, 0.9929, 0.9403], ["O", 0.3779, 0.2517, 0.8727], ["B", 0.3544, 0.7222, 0.6637], ["O", 0.2802, 0.9089, 0.892], ["O", 0.0301, 0.7962, 0.8973], ["O", 0.0047, 0.9967, 0.6381], ["O", 0.3063, 0.6449, 0.9643], ["O", 0.7337, 0.0248, 0.8953], ["O", 0.9737, 0.958, 0.7834], ["O", 0.2156, 0.7756, 0.82], ["B", 0.5558, 0.1359, 0.8358], ["O", 0.6999, 0.7413, 0.7304], ["In", 0.2524, 0.3264, 0.8913], ["B", 0.755, 0.5091, 0.6508], ["B", 0.5206, 0.087, 0.6626], ["O", 0.8132, 0.4995, 0.7468], ["O", 0.192, 0.4088, 0.6908], ["O", 0.6454, 0.9295, 0.7615], ["O", 0.5037, 0.5, 0.9632], ["O", 0.1701, 0.1545, 0.9234], ["In", 0.8079, 0.6729, 0.8995], ["O", 0.9877, 0.4961, 0.6364], ["O", 0.8287, 0.1634, 0.9635], ["O", 0.4949, 0.1623, 0.9249], ["In", 0.577, 0.3185, 0.8938], ["In", 0.2564, 0.0107, 0.9301], ["O", 0.0608, 0.329, 0.887], ["O", 0.3327, 0.1841, 0.6355], ["B", 0.9349, 0.8573, 0.8055], ["O", 0.36, 0.64, 0.738], ["O", 0.0298, 0.0329, 0.9642], ["B", 0.6614, 0.6628, 0.8205], ["In", 0.0587, 0.4822, 0.6764], ["B", 0.8189, 0.9792, 0.8809], ["In", 0.2778, 0.3923, 0.7286], ["O", 0.3696, 0.4951, 0.9206], ["O", 0.3763, 0.4867, 0.8541], ["O", 0.5687, 0.2525, 0.8195], ["O", 0.6765, 0.8293, 0.9633], ["O", 0.932, 0.1968, 0.7715], ["O", 0.3711, 0.1686, 0.9664], ["In", 0.1989, 0.0743, 0.7834], ["B", 0.516, 0.1792, 0.9558], ["O", 0.8611, 0.5159, 0.921], ["O", 0.8128, 0.1575, 0.6365], ["O", 0.3712, 0.0593, 0.7721], ["O", 0.7463, 0.2459, 0.7539], ["O", 0.7694, 0.5083, 0.6801], ["In", 0.781, 0.4395, 0.8237], ["B", 0.0767, 0.7485, 0.8254], ["O", 0.2291, 0.1719, 0.7391], ["O", 0.3318, 0.6674, 0.6364], ["O", 0.5981, 0.5162, 0.9145], ["O", 0.7374, 0.9445, 0.6836], ["B", 0.6392, 0.8598, 0.6635], ["O", 0.8942, 0.3682, 0.7955], ["In", 0.0887, 0.3339, 0.8043], ["O", 0.1746, 0.9538, 0.7122], ["B", 0.2329, 0.6606, 0.8121], ["O", 0.1792, 0.851, 0.962], ["O", 0.4954, 0.786, 0.6758], ["O", 0.6402, 0.3085, 0.9658], ["B", 0.8954, 0.5509, 0.9498], ["O", 0.0577, 0.8653, 0.8177], ["O", 0.5885, 0.3199, 0.7329], ["B", 0.1486, 0.7835, 0.8944], ["In", 0.3236, 0.6635, 0.9207], ["In", 0.8434, 0.9617, 0.7508], ["O", 0.4106, 0.0689, 0.6801], ["O", 0.0244, 0.5518, 0.718], ["B", 0.3139, 0.6002, 0.7658], ["O", 0.1815, 0.15, 0.6862], ["O", 0.0509, 0.7015, 0.7574], ["O", 0.495, 0.0108, 0.6368], ["O", 0.9786, 0.5057, 0.9642], ["B", 0.9636, 0.5824, 0.7416], ["B", 0.1165, 0.1643, 0.9505], ["B", 0.9504, 0.2316, 0.8685], ["O", 0.1576, 0.2958, 0.9634], ["B", 0.1359, 0.0714, 0.7151], ["O", 0.4247, 0.9189, 0.732], ["B", 0.7857, 0.1998, 0.6634], ["In", 0.5549, 0.8188, 0.7217], ["O", 0.4179, 0.7162, 0.8691], ["In", 0.4282, 0.3461, 0.8312], ["O", 0.9706, 0.6248, 0.8363], ["O", 0.6819, 0.3763, 0.6356], ["O", 0.8806, 0.2935, 0.8545], ["O", 0.33, 0.7007, 0.7872], ["O", 0.2435, 0.4537, 0.7705]]}, "structure_after_r2scan": {"lattice_angstrom": [[9.228, 5.328, 0.0], [-9.228, 5.328, 0.0], [0.0, 0.0, 45.623]], "sites_fractional": [["Si", 0.9972, 0.4994, 0.6012], ["Si", 0.163, 0.83, 0.6007], ["Si", 0.9985, 0.9995, 0.6016], ["Si", 0.1588, 0.3289, 0.6009], ["Si", 0.3301, 0.6658, 0.6003], ["Si", 0.3332, 0.172, 0.5998], ["Si", 0.4971, 0.502, 0.6014], ["Si", 0.6639, 0.8331, 0.6002], ["Si", 0.4959, 0.0025, 0.6003], ["Si", 0.6678, 0.343, 0.6], ["Si", 0.8295, 0.6633, 0.6001], ["Si", 0.8271, 0.1667, 0.6003], ["C", 0.1647, 0.6653, 0.587], ["C", 0.3299, 0.001, 0.5871], ["C", 0.1633, 0.1656, 0.5867], ["C", 0.3284, 0.4985, 0.5875], ["C", 0.4975, 0.835, 0.5875], ["C", 0.4994, 0.337, 0.5865], ["C", 0.6643, 0.6678, 0.587], ["C", 0.8315, 0.0011, 0.5878], ["C", 0.6629, 0.17, 0.5876], ["C", 0.8345, 0.502, 0.5856], ["C", 0.9965, 0.8324, 0.5876], ["C", 0.9947, 0.3315, 0.5872], ["Si", 0.166, 0.666, 0.5456], ["Si", 0.3326, 0.0001, 0.5456], ["Si", 0.1658, 0.1662, 0.5455], ["Si", 0.3322, 0.4993, 0.5459], ["Si", 0.4993, 0.8334, 0.5456], ["Si", 0.5, 0.3342, 0.5454], ["Si", 0.6661, 0.6665, 0.5456], ["Si", 0.8337, 0.0003, 0.5458], ["Si", 0.666, 0.1677, 0.5457], ["Si", 0.8339, 0.5004, 0.5451], ["Si", 0.9993, 0.8331, 0.5459], ["Si", 0.9991, 0.333, 0.5457], ["C", 0.1667, 0.5, 0.5318], ["C", 0.3333, 0.8333, 0.5318], ["C", 0.1667, 1.0, 0.5318], ["C", 0.3333, 0.3333, 0.5318], ["C", 0.5, 0.6667, 0.5318], ["C", 0.5, 0.1667, 0.5318], ["C", 0.6667, 0.5, 0.5318], ["C", 0.8333, 0.8333, 0.5318], ["C", 0.6667, 1.0, 0.5318], ["C", 0.8333, 0.3333, 0.5318], ["C", 0.0, 0.6667, 0.5318], ["C", 0.0, 0.1667, 0.5318], ["Si", 0.1667, 0.5, 0.4903], ["Si", 0.3333, 0.8333, 0.4903], ["Si", 0.1667, 1.0, 0.4903], ["Si", 0.3333, 0.3333, 0.4903], ["Si", 0.5, 0.6667, 0.4903], ["Si", 0.5, 0.1667, 0.4903], ["Si", 0.6667, 0.5, 0.4903], ["Si", 0.8333, 0.8333, 0.4903], ["Si", 0.6667, 1.0, 0.4903], ["Si", 0.8333, 0.3333, 0.4903], ["Si", 0.0, 0.6667, 0.4903], ["Si", 0.0, 0.1667, 0.4903], ["C", 0.1667, 0.6667, 0.4765], ["C", 0.3333, 0.0, 0.4765], ["C", 0.1667, 0.1667, 0.4765], ["C", 0.3333, 0.5, 0.4765], ["C", 0.5, 0.8333, 0.4765], ["C", 0.5, 0.3333, 0.4765], ["C", 0.6667, 0.6667, 0.4765], ["C", 0.8333, 0.0, 0.4765], ["C", 0.6667, 0.1667, 0.4765], ["C", 0.8333, 0.5, 0.4765], ["C", 0.0, 0.8333, 0.4765], ["C", 0.0, 0.3333, 0.4765], ["Si", 0.1667, 0.6667, 0.4351], ["Si", 0.3333, 0.0, 0.4351], ["Si", 0.1667, 0.1667, 0.4351], ["Si", 0.3333, 0.5, 0.4351], ["Si", 0.5, 0.8333, 0.4351], ["Si", 0.5, 0.3333, 0.4351], ["Si", 0.6667, 0.6667, 0.4351], ["Si", 0.8333, 0.0, 0.4351], ["Si", 0.6667, 0.1667, 0.4351], ["Si", 0.8333, 0.5, 0.4351], ["Si", 0.0, 0.8333, 0.4351], ["Si", 0.0, 0.3333, 0.4351], ["C", 1.0, 0.5, 0.4214], ["C", 0.1667, 0.8333, 0.4214], ["C", 0.0, 0.0, 0.4214], ["C", 0.1667, 0.3333, 0.4214], ["C", 0.3333, 0.6667, 0.4214], ["C", 0.3333, 0.1667, 0.4214], ["C", 0.5, 0.5, 0.4214], ["C", 0.6667, 0.8333, 0.4214], ["C", 0.5, 1.0, 0.4214], ["C", 0.6667, 0.3333, 0.4214], ["C", 0.8333, 0.6667, 0.4214], ["C", 0.8333, 0.1667, 0.4214], ["Si", 1.0, 0.5, 0.3799], ["Si", 0.1667, 0.8333, 0.3799], ["Si", 0.0, 0.0, 0.3799], ["Si", 0.1667, 0.3333, 0.3799], ["Si", 0.3333, 0.6667, 0.3799], ["Si", 0.3333, 0.1667, 0.3799], ["Si", 0.5, 0.5, 0.3799], ["Si", 0.6667, 0.8333, 0.3799], ["Si", 0.5, 1.0, 0.3799], ["Si", 0.6667, 0.3333, 0.3799], ["Si", 0.8333, 0.6667, 0.3799], ["Si", 0.8333, 0.1667, 0.3799], ["C", 0.1667, 0.6667, 0.3661], ["C", 0.3333, 0.0, 0.3661], ["C", 0.1667, 0.1667, 0.3661], ["C", 0.3333, 0.5, 0.3661], ["C", 0.5, 0.8333, 0.3661], ["C", 0.5, 0.3333, 0.3661], ["C", 0.6667, 0.6667, 0.3661], ["C", 0.8333, 0.0, 0.3661], ["C", 0.6667, 0.1667, 0.3661], ["C", 0.8333, 0.5, 0.3661], ["C", 0.0, 0.8333, 0.3661], ["C", 0.0, 0.3333, 0.3661], ["H", 0.1667, 0.6667, 0.3426], ["H", 0.3333, 0.0, 0.3426], ["H", 0.1667, 0.1667, 0.3426], ["H", 0.3333, 0.5, 0.3426], ["H", 0.5, 0.8333, 0.3426], ["H", 0.5, 0.3333, 0.3426], ["H", 0.6667, 0.6667, 0.3426], ["H", 0.8333, 0.0, 0.3426], ["H", 0.6667, 0.1667, 0.3426], ["H", 0.8333, 0.5, 0.3426], ["H", 0.0, 0.8333, 0.3426], ["H", 0.0, 0.3333, 0.3426], ["Si", 0.0015, 0.4996, 0.0008], ["Si", 0.1728, 0.8369, 0.9979], ["Si", 0.0042, 0.003, 0.0004], ["Si", 0.1679, 0.3283, 0.9997], ["Si", 0.3306, 0.663, 0.9988], ["Si", 0.3408, 0.1657, 0.0021], ["Si", 0.5021, 0.4987, 0.9994], ["Si", 0.6722, 0.8314, 0.9986], ["Si", 0.5036, 0.0037, 0.002], ["Si", 0.6659, 0.3288, 0.0016], ["Si", 0.8377, 0.6619, 0.9998], ["Si", 0.8345, 0.1661, 0.9994], ["C", 0.1672, 0.6678, 0.0132], ["C", 0.3351, 0.9981, 0.0151], ["C", 0.1718, 0.1656, 0.0143], ["C", 0.3346, 0.4974, 0.0127], ["C", 0.5022, 0.8321, 0.012], ["C", 0.5026, 0.3352, 0.0147], ["C", 0.6706, 0.6643, 0.0125], ["C", 0.8362, 0.9998, 0.0135], ["C", 0.671, 0.1669, 0.0154], ["C", 0.8336, 0.4967, 0.0142], ["C", 0.0019, 0.833, 0.012], ["C", 0.0033, 0.3332, 0.0129], ["Si", 0.1669, 0.6674, 0.0547], ["Si", 0.333, 0.9989, 0.0557], ["Si", 0.1677, 0.1666, 0.0554], ["Si", 0.3332, 0.4991, 0.0546], ["Si", 0.5003, 0.8331, 0.0544], ["Si", 0.5002, 0.3339, 0.0556], ["Si", 0.6676, 0.6663, 0.0547], ["Si", 0.8335, 0.9998, 0.0549], ["Si", 0.6678, 0.1668, 0.0558], ["Si", 0.8329, 0.4992, 0.0554], ["Si", 0.0001, 0.8332, 0.0545], ["Si", 0.0006, 0.3333, 0.0548], ["C", 0.1667, 0.5, 0.0689], ["C", 0.3333, 0.8333, 0.0689], ["C", 0.1667, 1.0, 0.0689], ["C", 0.3333, 0.3333, 0.0689], ["C", 0.5, 0.6667, 0.0689], ["C", 0.5, 0.1667, 0.0689], ["C", 0.6667, 0.5, 0.0689], ["C", 0.8333, 0.8333, 0.0689], ["C", 0.6667, 1.0, 0.0689], ["C", 0.8333, 0.3333, 0.0689], ["C", 0.0, 0.6667, 0.0689], ["C", 0.0, 0.1667, 0.0689], ["Si", 0.1667, 0.5, 0.1104], ["Si", 0.3333, 0.8333, 0.1104], ["Si", 0.1667, 1.0, 0.1104], ["Si", 0.3333, 0.3333, 0.1104], ["Si", 0.5, 0.6667, 0.1104], ["Si", 0.5, 0.1667, 0.1104], ["Si", 0.6667, 0.5, 0.1104], ["Si", 0.8333, 0.8333, 0.1104], ["Si", 0.6667, 1.0, 0.1104], ["Si", 0.8333, 0.3333, 0.1104], ["Si", 0.0, 0.6667, 0.1104], ["Si", 0.0, 0.1667, 0.1104], ["C", 0.1667, 0.6667, 0.1242], ["C", 0.3333, 0.0, 0.1242], ["C", 0.1667, 0.1667, 0.1242], ["C", 0.3333, 0.5, 0.1242], ["C", 0.5, 0.8333, 0.1242], ["C", 0.5, 0.3333, 0.1242], ["C", 0.6667, 0.6667, 0.1242], ["C", 0.8333, 0.0, 0.1242], ["C", 0.6667, 0.1667, 0.1242], ["C", 0.8333, 0.5, 0.1242], ["C", 0.0, 0.8333, 0.1242], ["C", 0.0, 0.3333, 0.1242], ["Si", 0.1667, 0.6667, 0.1656], ["Si", 0.3333, 0.0, 0.1656], ["Si", 0.1667, 0.1667, 0.1656], ["Si", 0.3333, 0.5, 0.1656], ["Si", 0.5, 0.8333, 0.1656], ["Si", 0.5, 0.3333, 0.1656], ["Si", 0.6667, 0.6667, 0.1656], ["Si", 0.8333, 0.0, 0.1656], ["Si", 0.6667, 0.1667, 0.1656], ["Si", 0.8333, 0.5, 0.1656], ["Si", 0.0, 0.8333, 0.1656], ["Si", 0.0, 0.3333, 0.1656], ["C", 1.0, 0.5, 0.1792], ["C", 0.1667, 0.8333, 0.1792], ["C", 0.0, 0.0, 0.1792], ["C", 0.1667, 0.3333, 0.1792], ["C", 0.3333, 0.6667, 0.1792], ["C", 0.3333, 0.1667, 0.1792], ["C", 0.5, 0.5, 0.1792], ["C", 0.6667, 0.8333, 0.1792], ["C", 0.5, 1.0, 0.1792], ["C", 0.6667, 0.3333, 0.1792], ["C", 0.8333, 0.6667, 0.1792], ["C", 0.8333, 0.1667, 0.1792], ["Si", 1.0, 0.5, 0.2208], ["Si", 0.1667, 0.8333, 0.2208], ["Si", 0.0, 0.0, 0.2208], ["Si", 0.1667, 0.3333, 0.2208], ["Si", 0.3333, 0.6667, 0.2208], ["Si", 0.3333, 0.1667, 0.2208], ["Si", 0.5, 0.5, 0.2208], ["Si", 0.6667, 0.8333, 0.2208], ["Si", 0.5, 1.0, 0.2208], ["Si", 0.6667, 0.3333, 0.2208], ["Si", 0.8333, 0.6667, 0.2208], ["Si", 0.8333, 0.1667, 0.2208], ["C", 0.1667, 0.6667, 0.2346], ["C", 0.3333, 0.0, 0.2346], ["C", 0.1667, 0.1667, 0.2346], ["C", 0.3333, 0.5, 0.2346], ["C", 0.5, 0.8333, 0.2346], ["C", 0.5, 0.3333, 0.2346], ["C", 0.6667, 0.6667, 0.2346], ["C", 0.8333, 0.0, 0.2346], ["C", 0.6667, 0.1667, 0.2346], ["C", 0.8333, 0.5, 0.2346], ["C", 0.0, 0.8333, 0.2346], ["C", 0.0, 0.3333, 0.2346], ["H", 0.1667, 0.6667, 0.258], ["H", 0.3333, 0.0, 0.258], ["H", 0.1667, 0.1667, 0.258], ["H", 0.3333, 0.5, 0.258], ["H", 0.5, 0.8333, 0.258], ["H", 0.5, 0.3333, 0.258], ["H", 0.6667, 0.6667, 0.258], ["H", 0.8333, 0.0, 0.258], ["H", 0.6667, 0.1667, 0.258], ["H", 0.8333, 0.5, 0.258], ["H", 0.0, 0.8333, 0.258], ["H", 0.0, 0.3333, 0.258], ["In", 0.4725, 0.9338, 0.7801], ["O", 0.7989, 0.7675, 0.8136], ["O", 0.2448, 0.6949, 0.6823], ["B", 0.4544, 0.6266, 0.8543], ["O", 0.4496, 0.4352, 0.7019], ["O", 0.6485, 0.1618, 0.6738], ["O", 0.987, 0.0337, 0.7169], ["O", 0.6634, 0.8337, 0.636], ["O", 0.7881, 0.8452, 0.8975], ["In", 0.9715, 0.1122, 0.6717], ["O", 0.5785, 0.6993, 0.8366], ["O", 0.5555, 0.1319, 0.8644], ["In", 0.9726, 0.4704, 0.8825], ["In", 0.4073, 0.1015, 0.7252], ["In", 0.1962, 0.7652, 0.7225], ["In", 0.5066, 0.9308, 0.8779], ["O", 0.487, 0.8696, 0.9205], ["O", 0.8156, 0.6379, 0.6358], ["O", 0.6341, 0.5184, 0.8196], ["B", 0.7091, 0.3387, 0.7433], ["B", 0.8489, 0.2613, 0.7727], ["In", 0.6658, 0.5432, 0.711], ["In", 0.198, 0.9923, 0.6593], ["O", 0.2257, 0.2318, 0.8113], ["O", 0.9575, 0.072, 0.8736], ["O", 0.5151, 0.0408, 0.9665], ["In", 0.3301, 0.3597, 0.6619], ["O", 0.5304, 0.9983, 0.8228], ["O", 0.1629, 0.8209, 0.6361], ["O", 0.852, 0.6349, 0.9624], ["O", 0.1527, 0.6507, 0.8975], ["O", 0.1639, 0.5241, 0.8261], ["O", 0.8924, 0.2527, 0.683], ["B", 0.5026, 0.5047, 0.934], ["O", 0.7711, 0.4068, 0.8673], ["O", 0.144, 0.3138, 0.6367], ["O", 0.4971, 0.5061, 0.6368], ["In", 0.6772, 0.9959, 0.941], ["O", 0.3905, 0.2567, 0.8748], ["B", 0.3537, 0.7168, 0.6638], ["O", 0.2863, 0.906, 0.8923], ["O", 0.0448, 0.8062, 0.9047], ["O", 0.0046, 0.9958, 0.6381], ["O", 0.307, 0.6409, 0.9644], ["O", 0.7452, 0.0437, 0.8952], ["O", 0.9718, 0.9488, 0.7828], ["O", 0.2136, 0.769, 0.8207], ["B", 0.5495, 0.1247, 0.8346], ["O", 0.7016, 0.7348, 0.7298], ["In", 0.2564, 0.3244, 0.8923], ["B", 0.7596, 0.5069, 0.6503], ["B", 0.5143, 0.0753, 0.6624], ["O", 0.8056, 0.4879, 0.746], ["O", 0.1824, 0.394, 0.6911], ["O", 0.6402, 0.9176, 0.7613], ["O", 0.5119, 0.5001, 0.9634], ["O", 0.1727, 0.1552, 0.9239], ["In", 0.8275, 0.7012, 0.9179], ["O", 0.9852, 0.4934, 0.6365], ["O", 0.8326, 0.1648, 0.964], ["O", 0.4986, 0.1594, 0.925], ["In", 0.5927, 0.3168, 0.8944], ["In", 0.2566, 0.0087, 0.9303], ["O", 0.055, 0.3224, 0.887], ["O", 0.3359, 0.1828, 0.6357], ["B", 0.9363, 0.8529, 0.8056], ["O", 0.3707, 0.6225, 0.741], ["O", 0.0293, 0.0306, 0.964], ["B", 0.6688, 0.6599, 0.8238], ["In", 0.0556, 0.4749, 0.676], ["B", 0.8303, 0.981, 0.8891], ["In", 0.2749, 0.3874, 0.7288], ["O", 0.3801, 0.4943, 0.9206], ["O", 0.3734, 0.4788, 0.8542], ["O", 0.5635, 0.2433, 0.8188], ["O", 0.6839, 0.8285, 0.9631], ["O", 0.9223, 0.1869, 0.7721], ["O", 0.373, 0.1661, 0.9662], ["In", 0.1984, 0.0717, 0.7826], ["B", 0.518, 0.1767, 0.956], ["O", 0.8678, 0.5129, 0.9208], ["O", 0.811, 0.1536, 0.6368], ["O", 0.3685, 0.0514, 0.7716], ["O", 0.7383, 0.2345, 0.7531], ["O", 0.7776, 0.5072, 0.6799], ["In", 0.7823, 0.4335, 0.822], ["B", 0.0758, 0.7447, 0.8262], ["O", 0.23, 0.1701, 0.7392], ["O", 0.3303, 0.6632, 0.6366], ["O", 0.611, 0.5156, 0.9153], ["O", 0.7384, 0.9421, 0.6836], ["B", 0.6405, 0.8574, 0.6635], ["O", 0.8915, 0.3702, 0.7931], ["In", 0.0763, 0.3186, 0.8069], ["O", 0.1699, 0.9488, 0.7138], ["B", 0.2288, 0.6513, 0.8135], ["O", 0.1814, 0.8498, 0.9625], ["O", 0.4953, 0.7826, 0.6759], ["O", 0.6424, 0.3072, 0.9658], ["B", 0.8999, 0.5403, 0.9497], ["O", 0.0596, 0.8628, 0.818], ["O", 0.582, 0.3085, 0.7314], ["B", 0.1555, 0.7842, 0.8971], ["In", 0.3324, 0.663, 0.9214], ["In", 0.8413, 0.9595, 0.7502], ["O", 0.4021, 0.0507, 0.6803], ["O", 0.0221, 0.542, 0.7188], ["B", 0.3093, 0.5843, 0.7679], ["O", 0.1829, 0.1437, 0.6863], ["O", 0.0402, 0.6919, 0.7575], ["O", 0.4914, 0.0024, 0.6366], ["O", 0.9806, 0.4977, 0.9647], ["B", 0.9567, 0.5712, 0.7417], ["B", 0.117, 0.1635, 0.9509], ["B", 0.9722, 0.2063, 0.8671], ["O", 0.1581, 0.2946, 0.9637], ["B", 0.1349, 0.0687, 0.7151], ["O", 0.414, 0.8999, 0.7324], ["B", 0.78, 0.1942, 0.6635], ["In", 0.5507, 0.8052, 0.7217], ["O", 0.4173, 0.7074, 0.8711], ["In", 0.4269, 0.3349, 0.8321], ["O", 0.9678, 0.6229, 0.8376], ["O", 0.683, 0.3738, 0.6357], ["O", 0.9302, 0.2396, 0.8421], ["O", 0.3258, 0.6882, 0.7887], ["O", 0.2263, 0.4382, 0.7719]]}, "definitions": "The barrier for holes is the channel's valence edge less the insulator's, and that for electrons is the insulator's conduction edge less the channel's. By our own rule, the glass's valence edge passes over one filled level for every 20 anions, which in oxides usually puts it 0.2 to 0.7 eV under the highest, and with nitrogen can put it further. Its conduction edge passes over up to as many empty levels that are spread over fewer than ten atoms.", "run_times": ["r²SCAN and HSE06 on the channel's crystal (8 atoms): 8 s on 16 vCPUs (Intel Xeon).", "melt, quench and vibrations of the glass with PET-MAD, 6 runs (125 atoms): 1,385 to 3,505 s each on 4 vCPUs (AMD EPYC, Intel Xeon).", "r²SCAN relaxation of the glass in the DFT code, 6 runs (125 atoms): 205 to 581 s each on 16 vCPUs (AMD EPYC, Intel Xeon).", "levels of the glass in the DFT code, once with HSE06 and twice with dielectric-dependent PBE0, 6 runs (125 atoms): 385 to 1,865 s each on 16 vCPUs (AMD EPYC, Intel Xeon).", "melt and quench of the insulator on the channel with PET-MAD, 10 runs (295 atoms): 1,582 to 6,451 s each on 16 vCPUs (AMD EPYC).", "r²SCAN relaxation of the stack in the DFT code, 10 runs (391 atoms): 190 to 1,084 s each on 16 vCPUs (AMD EPYC, Intel Xeon)."]}